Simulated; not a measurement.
{"formula": "C13H15NO4Zn", "space_group": "P-1", "property": "electric field gradients and quadrupole couplings", "method": {"name": "r²SCAN+rVV10", "program": "dft", "known_error": "In our tests on 74 crystals, 83 quadrupole couplings of various elements lay typically 10% from the measured ones, and within 25% four times in five, though small ones can be far off."}, "notes": ["The gradients are for atoms at rest. Vzz is the tensor's principal value of largest size. A coupling is the size of eQVzz/h, for the isotope's tabulated quadrupole moment Q (Stone, IAEA, INDC(NDS)-0833, 2021). A site's number counts its element's sites in the structure's order.", "Our tests had no ²H, and no ¹⁴N in a molecule. Where water or a CH₃, NH₃ or NH₄ group turns, a measured coupling is an average, and can be far smaller.", "The remaining notes are on the crystal's structure and ground state.", "In a crystal of molecules, the gap in r²SCAN+rVV10 was typically 35 to 45% narrower than by G₀W₀ in our tests."], "caution": "Some of these results are doubtful; see the notes after them.", "structure": {"cell": {"a": 6.985, "b": 9.431, "c": 9.577, "alpha": 72.69, "beta": 94.6, "gamma": 87.56}, "sites": [["N", "2i", 0.159, 0.0947, 0.1822], ["H", "2i", 0.0338, 0.6313, 0.4443], ["H", "2i", 0.1436, 0.5235, 0.2573], ["H", "2i", 0.1813, 0.418, 0.9379], ["H", "2i", 0.2569, 0.6848, 0.0257], ["H", "2i", 0.1227, 0.3783, 0.1216], ["H", "2i", 0.2777, 0.4567, 0.6586], ["H", "2i", 0.3194, 0.9446, 0.872], ["H", "2i", 0.3213, 0.2146, 0.8514], ["H", "2i", 0.288, 0.1431, 0.6514], ["H", "2i", 0.497, 0.2421, 0.6021], ["H", "2i", 0.3671, 0.3723, 0.0847], ["H", "2i", 0.4312, 0.2121, 0.3688], ["H", "2i", 0.4851, 0.5576, 0.6069], ["H", "2i", 0.5093, 0.948, 0.3936], ["H", "2i", 0.4585, 0.4739, 0.7925], ["Zn", "2i", 0.0618, 0.1389, 0.3675], ["C", "2i", 0.0862, 0.7024, 0.3455], ["C", "2i", 0.0886, 0.8539, 0.3275], ["C", "2i", 0.1495, 0.6423, 0.2381], ["C", "2i", 0.1582, 0.9467, 0.1967], ["C", "2i", 0.2135, 0.7307, 0.1106], ["C", "2i", 0.2181, 0.8855, 0.0877], ["C", "2i", 0.2171, 0.1875, 0.0621], ["C", "2i", 0.2749, 0.672, 0.6944], ["C", "2i", 0.2213, 0.3486, 0.0508], ["C", "2i", 0.276, 0.9866, 0.9597], ["C", "2i", 0.2763, 0.135, 0.948], ["C", "2i", 0.3786, 0.5313, 0.6864], ["C", "2i", 0.4053, 0.1578, 0.5816], ["O", "2i", 0.0281, 0.9187, 0.4213], ["O", "2i", 0.0932, 0.6702, 0.6999], ["O", "2i", 0.3213, 0.2046, 0.4323], ["O", "2i", 0.3677, 0.7821, 0.697]], "relaxed_in": "r²SCAN+rVV10", "starting_structure": "a measured one from the Crystallography Open Database"}, "values": {"sites": {"N": {"Vzz_1e21_V_per_m2": -6.02, "asymmetry": 0.1, "Vzz_axis": "at 59° to its shortest bond (to C)", "isotope": "14N", "quadrupole_coupling_size_MHz": 2.98, "highest_NQR_line_MHz": 2.3}, "H1": {"Vzz_1e21_V_per_m2": 2.88, "asymmetry": 0.07, "isotope": "2H", "quadrupole_coupling_size_MHz": 0.199, "highest_NQR_line_MHz": 0.153}, "H2": {"Vzz_1e21_V_per_m2": 2.85, "asymmetry": 0.06, "isotope": "2H", "quadrupole_coupling_size_MHz": 0.197, "highest_NQR_line_MHz": 0.151}, "H3": {"Vzz_1e21_V_per_m2": 2.78, "asymmetry": 0.03, "isotope": "2H", "quadrupole_coupling_size_MHz": 0.192, "highest_NQR_line_MHz": 0.145}, "H4": {"Vzz_1e21_V_per_m2": 2.9, "asymmetry": 0.08, "isotope": "2H", "quadrupole_coupling_size_MHz": 0.2, "highest_NQR_line_MHz": 0.154}, "H5": {"Vzz_1e21_V_per_m2": 2.75, "asymmetry": 0.04, "isotope": "2H", "quadrupole_coupling_size_MHz": 0.19, "highest_NQR_line_MHz": 0.144}, "H6": {"Vzz_1e21_V_per_m2": 2.82, "asymmetry": 0.02, "isotope": "2H", "quadrupole_coupling_size_MHz": 0.195, "highest_NQR_line_MHz": 0.147}, "H7": {"Vzz_1e21_V_per_m2": 2.72, "asymmetry": 0.05, "isotope": "2H", "quadrupole_coupling_size_MHz": 0.188, "highest_NQR_line_MHz": 0.143}, "H8": {"Vzz_1e21_V_per_m2": 2.9, "asymmetry": 0.08, "isotope": "2H", "quadrupole_coupling_size_MHz": 0.201, "highest_NQR_line_MHz": 0.155}, "H9": {"Vzz_1e21_V_per_m2": 2.8, "asymmetry": 0.09, "isotope": "2H", "quadrupole_coupling_size_MHz": 0.194, "highest_NQR_line_MHz": 0.15}, "H10": {"Vzz_1e21_V_per_m2": 2.69, "asymmetry": 0.09, "isotope": "2H", "quadrupole_coupling_size_MHz": 0.186, "highest_NQR_line_MHz": 0.144}, "H11": {"Vzz_1e21_V_per_m2": 2.76, "asymmetry": 0.02, "isotope": "2H", "quadrupole_coupling_size_MHz": 0.191, "highest_NQR_line_MHz": 0.144}, "H12": {"Vzz_1e21_V_per_m2": 2.34, "asymmetry": 0.19, "isotope": "2H", "quadrupole_coupling_size_MHz": 0.162, "highest_NQR_line_MHz": 0.129}, "H13": {"Vzz_1e21_V_per_m2": 2.82, "asymmetry": 0.04, "isotope": "2H", "quadrupole_coupling_size_MHz": 0.195, "highest_NQR_line_MHz": 0.148}, "H14": {"Vzz_1e21_V_per_m2": 2.72, "asymmetry": 0.1, "isotope": "2H", "quadrupole_coupling_size_MHz": 0.188, "highest_NQR_line_MHz": 0.146}, "H15": {"Vzz_1e21_V_per_m2": 2.81, "asymmetry": 0.03, "isotope": "2H", "quadrupole_coupling_size_MHz": 0.194, "highest_NQR_line_MHz": 0.147}, "Zn": {"Vzz_1e21_V_per_m2": 5.01, "asymmetry": 0.76, "isotope": "67Zn", "quadrupole_coupling_size_MHz": 14.8, "highest_NQR_line_MHz": 4.07}, "C1": {"Vzz_1e21_V_per_m2": 1.8, "asymmetry": 0.17}, "C2": {"Vzz_1e21_V_per_m2": -3.04, "asymmetry": 0.47}, "C3": {"Vzz_1e21_V_per_m2": 3.26, "asymmetry": 0.12}, "C4": {"Vzz_1e21_V_per_m2": -2.11, "asymmetry": 0.58}, "C5": {"Vzz_1e21_V_per_m2": 1.72, "asymmetry": 0.55}, "C6": {"Vzz_1e21_V_per_m2": 2.71, "asymmetry": 0.16}, "C7": {"Vzz_1e21_V_per_m2": 3.11, "asymmetry": 0.6}, "C8": {"Vzz_1e21_V_per_m2": 4.01, "asymmetry": 0.38}, "C9": {"Vzz_1e21_V_per_m2": 0.86, "asymmetry": 0.74}, "C10": {"Vzz_1e21_V_per_m2": 3.88, "asymmetry": 0.15}, "C11": {"Vzz_1e21_V_per_m2": 2.45, "asymmetry": 0.26}, "C12": {"Vzz_1e21_V_per_m2": 0.69, "asymmetry": 0.67}, "C13": {"Vzz_1e21_V_per_m2": 4.45, "asymmetry": 0.08}, "O1": {"Vzz_1e21_V_per_m2": 13.1, "asymmetry": 0.09, "isotope": "17O", "quadrupole_coupling_size_MHz": 8.08, "highest_NQR_line_MHz": 2.42}, "O2": {"Vzz_1e21_V_per_m2": -11.0, "asymmetry": 0.93, "isotope": "17O", "quadrupole_coupling_size_MHz": 6.82, "highest_NQR_line_MHz": 1.83}, "O3": {"Vzz_1e21_V_per_m2": -16.0, "asymmetry": 0.82, "isotope": "17O", "quadrupole_coupling_size_MHz": 9.89, "highest_NQR_line_MHz": 2.69}, "O4": {"Vzz_1e21_V_per_m2": -12.3, "asymmetry": 0.51, "isotope": "17O", "quadrupole_coupling_size_MHz": 7.6, "highest_NQR_line_MHz": 2.18}}}, "ground_state": {"method": "r²SCAN+rVV10", "program": "dft", "energy_above_hull_meV_per_atom": 136, "magnetic_order": "none"}, "notes_on_the_results": {"notes": ["By Löwdin's projections, N's p orbital along the axis of Vzz holds 1.58 electrons, and the two across it 1.22 each on average. These counts move charge from anions to cations, so they compare only between sites with like neighbours, and to about 0.03 electron. In our tests such counts followed large changes of a gradient, but not always those of about 10%.", "Where the asymmetry is near 1, Vzz's sign and axis say little.", "The remaining notes are on the crystal's structure and ground state.", "Its volume ends 6% smaller than in the measured structure from which it began. The calculation leaves out thermal and zero-point expansion."]}, "run_times": {"this_property": ["r²SCAN+rVV10 single point with electric field gradients (68 atoms, 72 k-points): 47 s on 16 vCPUs (Intel Xeon).", "r²SCAN+rVV10 single point (68 atoms, 72 k-points): 52 s on 16 vCPUs (Intel Xeon).", "Together these used 26 vCPU-minutes."]}}